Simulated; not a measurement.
{"formula": "La2CoPt", "space_group": "Amm2", "property": "magnetic moments under pressure", "method": {"name": "r²SCAN, from cells of slightly less and more volume with the shape and atoms relaxed, at 0 K", "program": "dft", "known_error": "In our tests of r²SCAN on three strongly magnetic metals, the net moment's fall with pressure was within 12% of the measured one in two of them, but three times too small in YFe₂, and in 29 crystals whose d ln m/d ln V was 1 or more, another meta-GGA found no magnetic order in half, and typically differed by a factor of two in the rest."}, "notes": ["The values leave out spin–orbit coupling.", "The remaining notes are on the crystal's structure and ground state.", "r²SCAN puts the magnetic metals Cr, Fe and Co too low in energy beside many of their compounds, so one that has been made can seem unstable, most of all where that element is among its competing phases.", "r²SCAN can give a metal moments that are too large, or that the real one lacks, and can choose the wrong order."], "values": {"log_moment_slope_with_log_volume": 2.09, "hydrostatic_bulk_modulus_GPa": 62.5}, "structure": {"cell": {"a": 4.495, "b": 3.959, "c": 10.876}, "sites": [["La", "2a", 0, 0, 0], ["La", "2b", 0.5, 0, 0.2802], ["Co", "2a", 0, 0, 0.7265], ["Pt", "2b", 0.5, 0, 0.5662]], "relaxed_in": "r²SCAN", "starting_structure": "a calculated one from the Open Quantum Materials Database"}, "ground_state": {"method": "r²SCAN", "program": "dft", "energy_above_hull_meV_per_atom": 132, "magnetic_order": "antiferromagnetic"}, "notes_on_the_results": {"notes": ["With 2% less and more volume (steps of 0.02 in ln V), and the shape and atoms relaxed, in the same magnetic order, the pressure changes by +1.31 and −1.19 GPa, which is a bulk modulus of 62.5 GPa. Each 1% of volume changes a by 0.25%, b by 0.40% and c by 0.35%.", "The integral of the spin density's size, which is 0.58 μB per atom, changes by −4.31% when squeezed and by +4.05% when stretched, so d ln m/d ln V is 2.09."]}, "run_times": {"this_property": ["r²SCAN relaxation in a fixed cell, 8 runs (8 atoms, 432 k-points, spin-polarised): from 28 s (1 step) to 74 s (4 steps) on 16 vCPUs, summing to 7.2 min."]}}